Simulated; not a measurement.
{"formula": "CaBr2·6H2O", "space_group": "P321", "property": "relaxed structure and formation energy", "method": {"name": "r²SCAN+rVV10", "program": "dft", "known_error": "On molecular and organic crystals with hydrogen in our tests, none with a Hubbard U, it put 14 formation energies 0.1 eV per atom below their measured enthalpies, and made volumes 5% too small, on average. Its competing phases and elements may have used any of our builds. Put on one zero, their energies agreed within 0.13 meV per atom in nine of ten, but about one magnetic run in fifty ended in another state."}, "notes": ["A learned potential took the relaxation's first steps, and DFT finished it. No distortion of lower symmetry was looked for, except any that an order of spins or orbitals brings, so the crystal may be unstable against one.", "The hull is built from a list of measured and predicted phases of these elements, in the same method. Most of those were relaxed by a learned potential and then loosely by DFT, which in a few left the potential's cell as it was.", "The formation energy leaves out zero-point energy, which matters with so much hydrogen.", "A label such as O1 counts that element's sites, in the structure's order.", "The formation energy is relative to fcc Ca, O₂ molecules, H₂ molecules and solid Br₂.", "Our list of phases has no other structure of this formula, so none was compared.", "The gap in r²SCAN+rVV10 is typically 20 to 30% too narrow, by our tests."], "structure": {"cell": {"a": 8.053, "c": 3.903}, "sites": [["Ca", "1a", 0, 0, 0], ["O", "3e", 0.3015, 0, 0], ["O", "3f", 0.7952, 0, 0.5], ["H", "6g", 0.0968, 0.4229, 0.0984], ["H", "6g", 0.1097, 0.7759, 0.5286], ["Br", "2d", "1/3", "2/3", 0.4447]], "relaxed_in": "r²SCAN+rVV10", "before_relaxation": {"source": "a measured one from the Crystallography Open Database", "space_group": "P321", "cell": {"a": 8.164, "c": 4.016}, "sites": [["Ca", "1a", 0, 0, 0], ["O", "3e", 0.3021, 0, 0], ["O", "3f", 0.7935, 0, 0.5], ["H", "6g", 0.1039, 0.4233, 0.0791], ["H", "6g", 0.1131, 0.7808, 0.5075], ["Br", "2d", "1/3", "2/3", 0.4435]]}}, "values": {"formation_energy_eV_per_atom": -1.276, "energy_above_hull_meV_per_atom": 0, "cohesive_energy_eV_per_atom": 3.67, "band_gap_eV": 4.54, "gap_is_direct": true, "least_direct_gap_eV": 4.54, "density_g_per_cm3": 2.33, "volume_Å3_per_atom": 10.44, "magnetic_order": "none", "dimensions_of_bonding": 1, "is_polar": false, "nearest_neighbours_Å": {"O–H": 0.97, "H–Br": 2.36, "Ca–O": 2.43}, "neighbours": {"Ca": "9 O (3 at 2.43 and 6 at 2.56 Å) [CaO₉ tricapped trigonal prism]", "O1": "2 H at 0.97 Å (106° apart) and 1 Ca at 2.43 Å", "O2": "2 H at 0.98 Å (105° apart) and 2 Ca at 2.56 Å (Ca–O–Ca 100°)", "H1": "1 O at 0.97 Å, facing 1 Br at 2.36 Å (O–H···Br 166°)", "H2": "1 O at 0.98 Å, facing 1 Br at 2.39 Å (O–H···Br 162°)", "Br": "6 H (3 at 2.36 and 3 at 2.39 Å)"}, "shortest_distances_of_other_pairs_Å": {"Ca–Ca": 3.9}, "lowest_mixture_of_other_formulas": [{"formula": "CaBr2·4H2O", "space_group": "P-1", "share_of_atoms": 0.714, "formation_energy_eV_per_atom": -1.352, "structure_is_by_analogy": true}, {"formula": "H2O", "space_group": "R-3", "share_of_atoms": 0.286, "formation_energy_eV_per_atom": -1.067, "structure_is_from": "the Materials Project"}], "energy_above_that_mixture_meV_per_atom": -6}, "measured": ["Measured at an unlisted temperature: a = 8.164 Å and c = 4.016 Å (Leclaire and Borel, Acta Crystallographica B, 1977; COD 1001011). The relaxed volume is 5.4% smaller. In the measured cell, the relaxed fractional coordinates put every atom within 0.10 Å of its measured place.", "Measured: density 2.29 g/cm³ (298 K).", "Measured: density 2.19 g/cm³.", "Measured: formation enthalpy -597.2 kcal/mol for CaBr2(H2O)6, or -1.233 eV/atom (298 K).", "Measured: formation enthalpy -599 kcal/mol for CaBr2(H2O)6, or -1.237 eV/atom (298 K).", "Measured: formation enthalpy -597.2 kcal/mol for CaBr2(H2O)6 (298 K).", "Measured: volume 11.04 Å³/atom (diffraction)."], "notes_on_the_results": {"notes": ["Its volume ends 5% smaller than in the measured structure from which it began. The calculation leaves out thermal and zero-point expansion.", "Through its 9 O, Ca shares faces with 2 Ca. That count leaves out Br.", "The strongest bonds, judged by their lengths, form chains and single Br atoms, and the shortest contact between those is H–Br at 2.36 Å. Between atoms other than H it is O–Br at 3.31 Å.", "The relaxed crystal is itself among the listed phases, one from the Materials Project, and the Materials Project or the COD lists a sample in its space group.", "No moments survive from a start with parallel spins.", "The band gap is direct, at Γ."]}, "run_times": {"relaxation_and_ground_state": ["r²SCAN+rVV10 single point (21 atoms, 45 k-points, spin-polarised): 9 s on 4 vCPUs (AMD EPYC).", "r²SCAN+rVV10 relaxation, 2 runs (21 atoms): 9 s (45 k-points, 8 steps) and 9 s (250 k-points, 2 steps) on 16 vCPUs (AMD EPYC).", "r²SCAN+rVV10 single point with band energies (21 atoms, 45 k-points, bands at 71 k-points): 9 s on 16 vCPUs (AMD EPYC).", "r²SCAN+rVV10 single point with band energies (21 atoms, 45 k-points, bands at 4 k-points): 5 s on 4 vCPUs (AMD EPYC).", "Together these used 8.1 vCPU-minutes."]}}